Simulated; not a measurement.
{"formula": "Cs2NaTl3Cl6", "space_group": "C2/m", "property": "refractive index and optical absorption", "method": {"name": "r²SCAN+rVV10 by independent particles, moved to HSE06's gap, without excitons, local fields, phonons or spin–orbit coupling", "program": "dft", "known_error": "In our tests on 54 crystals with direct gaps over 1.2 eV, it missed the refractive index measured below the gap by 3% on average, while Abbe numbers were about a quarter too high, and absorption near the edge was often only half the measured."}, "notes": ["If p, d or f levels of Tl form a band edge, spin–orbit coupling mixes them, which can brighten a weak or forbidden transition, though not one that parity forbids, and can shrink the spread between polarisations.", "The onsets share the error of HSE06's gap. In our tests on ten halides of Tl or Pb, HSE06 without spin–orbit coupling missed the measured gap by 0.3 eV on average, either way.", "In our tests on five halides of Tl or Pb, HSE06's gap with the coupling was 0.4 to 1.0 eV narrower than the measured one.", "Coordinates of k are in the reciprocal axes of the conventional cell.", "The remaining notes are on the crystal's structure and ground state.", "Without spin–orbit coupling, the gap in r²SCAN+rVV10 of a halide of Tl or Pb is typically about 10% too narrow.", "With spin–orbit coupling a gap in r²SCAN+rVV10 is usually too narrow, so it needn't be nearer the real one than the gap without."], "caution": "Some of these results are doubtful; see the notes after them.", "structure": {"cell": {"a": 8.044, "b": 13.74, "c": 7.644, "beta": 109.89}, "sites": [["Cs", "4g", 0, 0.3354, 0], ["Na", "2a", 0, 0, 0], ["Tl", "2d", 0, 0.5, 0.5], ["Tl", "4h", 0, 0.1689, 0.5], ["Cl", "4i", 0.2061, 0, 0.7339], ["Cl", "8j", 0.2201, 0.142, 0.2386]], "relaxed_in": "r²SCAN+rVV10", "starting_structure": "a calculated one from the Alexandria database"}, "values": {"refractive_index_at_long_wavelengths": 1.83, "electronic_permittivity": 3.33, "refractive_index_at_589_nm": 1.87, "refractive_index_at_589_nm_by_polarisation": {"at 32° from c": 1.86, "along b": 1.87, "at 12° from a": 1.88}, "birefringence_at_long_wavelengths": 0.011, "birefringence_at_589_nm": 0.012, "abbe_number": 26, "onset_of_direct_absorption_at_1_per_μm_eV": 4.62, "onset_above_band_gap_eV": 0.29, "onset_of_direct_absorption_at_10_per_μm_eV": 5.13, "direct_absorption_at_589_nm_per_μm": 0, "efficiency_of_an_ideal_solar_cell_0.5_μm_thick_by_direct_absorption_percent": 0.0}, "ground_state": {"method": "r²SCAN+rVV10", "program": "dft", "energy_above_hull_meV_per_atom": 58, "magnetic_order": "none"}, "notes_on_the_results": {"notes": ["Every transition is moved up by 0.62 eV, which makes the least direct gap 4.40 eV, as in HSE06. The band gap in HSE06 is 4.33 eV, and without phonons nothing is absorbed between the two.", "The transition across r²SCAN+rVV10's least direct gap, at the zone-boundary point k = (0, 0, 0.5), is weak: its Kane energy 2|p|²/m is 0.62 eV, as a mean over polarisations. That is summed over the 2 transitions within about 0.03 eV of the lowest. The first transition at that point whose mean Kane energy is 1 eV or more lies 0.92 eV higher.", "Some polarisation reaches 1 per μm at 4.47 eV, and at 4.90 eV all of them do, a spread of 0.44 eV. The first polarisation lies at 30° from c and the last along b, 90° apart.", "Up to 11 eV, the mean ε₂, smoothed by 0.1 eV, has peaks of 5.6 at 6.3 eV, 5.1 at 7.0 eV and 2.8 at 8.9 eV.", "Spin–orbit coupling, which is left out, narrows the least direct gap by 0.18 eV, and may move the onsets by as much."]}, "run_times": {"this_property": ["HSE06 single point with band energies (12 atoms, 18 k-points, bands at 7 k-points): 18 s on 16 vCPUs (Intel Xeon).", "r²SCAN+rVV10 single point with independent-particle optics (12 atoms, 48 k-points, 123 bands, k·p interpolation between the k-points): 98 s on 4 vCPUs (Intel Xeon).", "r²SCAN+rVV10 single point with independent-particle optics (12 atoms, 48 k-points, 1 k-point for the optics, 33 empty bands): 53 s on 4 vCPUs (Intel Xeon).", "Together these used 15 vCPU-minutes."]}}